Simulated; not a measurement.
{"formula": "KMgRuCl6", "space_group": "P312", "property": "Bader charges", "method": {"name": "r²SCAN+rVV10, with Bader's analysis of the density", "program": "our DFT code", "known_error": "In our tests on over 100 crystals, our DFT code's and VASP's mean charges of an element differed by 0.01 e in the median, and by about 0.3 e at most, in perchlorates, where our DFT code's match a calculation with all the electrons."}, "notes": ["A Bader charge is not an oxidation state: in a salt it's usually smaller, and in an alloy it also counts how the atoms share the space.", "Our own script averages the atoms' charges, and gives any maximum of the density on a bond between two like atoms of a non-metal or metalloid to those atoms.", "The remaining notes are on the crystal's structure and ground state.", "Without a U, the gap in r²SCAN+rVV10 of a compound with moments on an open d shell can be several times too narrow.", "r²SCAN+rVV10 can choose the wrong magnetic order, or give one to a crystal that really has none."], "caution": "The crystal's structure or ground state is in some doubt; see the notes after the results.", "values": {"mean_charges_e": {"K": 0.88, "Mg": 1.73, "Ru": 1.23, "Cl": -0.64}, "mean_basin_volumes_Å3": {"K": 21.7, "Mg": 5.4, "Ru": 13.5, "Cl": 30.9}}, "structure": {"cell": {"a": 6.279, "c": 6.85}, "sites": [["K", "1a", 0, 0, 0], ["Mg", "1d", "1/3", "2/3", 0.5], ["Ru", "1f", "2/3", "1/3", 0.5], ["Cl", "6l", 0.3731, 0.014, 0.2983]], "relaxed_in": "r²SCAN+rVV10", "starting_structure": "a calculated one from the Alexandria database"}, "ground_state": {"method": "r²SCAN+rVV10", "program": "our DFT code", "energy_above_hull_meV_per_atom": 29, "magnetic_order": "antiferromagnetic", "kind_of_order_is_decided_in_this_method": false}, "notes_on_the_results": {"notes": ["The basins leave out 3% of the cell, where the density is under 0.001 electrons per bohr³.", "The remaining notes are on the crystal's structure and ground state.", "The magnetic order is undecided, since the lowest states are too close to rank with confidence.", "In its magnetic order, a distortion strains the crystal by up to 0.4% and shifts atoms by up to 0.03 Å, which is averaged out in the structure that is given.", "The ground state leaves out spin–orbit coupling, which is strong on Ru, and can change or remove the moments, and with them the order and any gap."]}, "run_times": {"this_property": ["Our DFT code, r²SCAN+rVV10 single point with Bader charges (36 atoms, 48 k-points, spin-polarised): 1.7 min on 16 vCPUs (AMD EPYC)."]}}